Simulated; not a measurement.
{"formula": "Li2EuPb", "space_group": "Fm-3m", "property": "magnetic ground state among collinear orders", "method": {"name": "r²SCAN", "program": "dft", "known_error": "On compounds whose moments are Eu's in our tests, it told rightly whether a magnet has a net moment or is an antiferromagnet in 40 of 65, gave a net moment to 25 of the 51 antiferromagnets, and gave moments to all 6 that have no magnetic order. Its competing phases and elements may have used any of our builds. Put on one zero, their energies agreed within 0.13 meV per atom in nine of ten, but about one magnetic run in fifty ended in another state."}, "notes": ["The moments are spins alone, and a site's is that within a sphere whose radius is about 0.4 of its atom's shortest bond.", "The values with spin–orbit coupling rest on a further run, with no atom moved and the spins started along c. All the others leave it out.", "r²SCAN puts Eu's filled 4f levels too high, which narrows the gap of a compound of divalent Eu or closes it, and its volume can be 5% too small.", "r²SCAN can choose the wrong magnetic order in a metal."], "caution": "Some of these results are doubtful; see the notes after them.", "structure": {"cell": {"a": 7.119}, "sites": [["Li", "8c", 0.25, 0.25, 0.25], ["Eu", "4a", 0, 0, 0], ["Pb", "4b", 0.5, 0.5, 0.5]], "relaxed_in": "r²SCAN", "starting_structure": "a calculated one from the Alexandria database"}, "values": {"magnetic_order": "antiferromagnetic", "kind_of_order_is_decided_in_this_method": true, "net_moment_μB_per_formula_unit": 0.0, "site_moments_μB": {"Eu": [6.93, -6.93]}, "with_spin_orbit": {"sizes_of_spin_moments_μB": {"Eu": 6.89}}, "without_it_on_the_same_k_points": {"sizes_of_spin_moments_μB": {"Eu": 6.93}}, "list_of_orders": [{"order": "the ground state's order (spins opposed in half of the Eu–Eu pairs at 5.03 Å and all at 7.12 Å)", "energy_meV_per_magnetic_atom": -4.1}, {"order": "parallel spins", "energy_meV_per_magnetic_atom": 0}, {"order": "spins opposed in 2/3 of the Eu–Eu pairs at 5.03 Å and 1/3 at 7.12 Å", "energy_meV_per_magnetic_atom": 5.8}, {"order": "spins opposed in 2/3 of the Eu–Eu pairs at 5.03 Å and none at 7.12 Å", "energy_meV_per_magnetic_atom": 9.2}]}, "ground_state": {"method": "r²SCAN", "program": "dft", "energy_above_hull_meV_per_atom": 0}, "notes_on_the_results": {"notes": ["By their coarse meshes of k-points, the list's energies can be several meV off.", "Spins are opposed in half of the Eu–Eu pairs at 5.03 Å and in all at 7.12 Å. The spins form alternating (111) layers, 4.1 Å apart.", "This is the lowest state found from four collinear starts. The list's distances and energies, per Eu, are from rougher runs with fewer k-points, on the structure relaxed from parallel spins. With the full k-points, and relaxed only where that promised a gain, this state lies 4.3 meV per Eu below parallel spins. Relaxing this order promised next to no gain, so its structure is the one to which the parallel start relaxed.", "Spin–orbit coupling takes the ground state's density of states at the Fermi level from 0.13 to 0.18 per eV per atom."]}}